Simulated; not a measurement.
{"formula": "K4TlF5", "space_group": "Immm", "property": "effective masses", "method": {"name": "r²SCAN without spin–orbit coupling or phonons, as the bare bands' conductivity masses, averaged over each edge's carriers at 300 K", "program": "The DFT code and BoltzTraP2 26.3.1", "known_error": "Without spin–orbit coupling, masses in compounds of Tl, Pb, Bi, Po or At can be far off, and in our tests on two lead chalcogenides were about four times the measured ones or more."}, "notes": ["A carrier's mass is the harmonic mean over directions.", "The distance to the next band is the least at one k-point, among the states within 0.1 eV of the edge.", "Spin–orbit coupling on its heavy atoms can change the masses markedly.", "Values are capped at 50 mₑ. A heavier mass is only rough, and the interpolation's noise can make it far too light.", "Coordinates of k are in the reciprocal axes of the conventional cell.", "The remaining notes are on the crystal's structure and ground state.", "Without spin–orbit coupling, the gap in r²SCAN of a halide of Tl or Pb is typically about 10% too narrow.", "With spin–orbit coupling a gap in r²SCAN is usually too narrow, so it needn't be nearer the real one than the gap without."], "values": {"electron_mass_mₑ": 0.95, "electron_masses_by_direction_mₑ": {"along a": 0.33, "along b": 6.8, "along c": "over 50"}, "electron_density_of_states_mass_mₑ": 3.3, "effective_density_of_conduction_states_at_300_K_per_cm3": 1.5e+20, "conduction_bottom_at": "zone-boundary point k = (0.5, 0.5, 0.5)", "distance_to_the_next_conduction_band_eV": 1.53, "hole_mass_mₑ": 1.1, "hole_masses_by_direction_mₑ": {"along b": 0.46, "along a": 1.8, "along c": "over 50"}, "hole_density_of_states_mass_mₑ": 2.5, "effective_density_of_valence_states_at_300_K_per_cm3": 1e+20, "valence_top_at": "zone-boundary point k = (0.5, 0.5, 0)", "distance_to_the_next_valence_band_eV": 2.12}, "structure": {"cell": {"a": 3.786, "b": 5.372, "c": 19.069}, "sites": [["K", "4i", 0, 0, 0.2026], ["K", "4i", 0, 0, 0.399], ["Tl", "2a", 0, 0, 0], ["F", "2d", 0.5, 0, 0.5], ["F", "4j", 0.5, 0, 0.1065], ["F", "4j", 0.5, 0, 0.3011]], "relaxed_in": "r²SCAN", "starting_structure": "a calculated one, made by putting other elements into a structure from the Materials Project or the Crystallography Open Database and relaxing it with the learned potential PET-OMat"}, "ground_state": {"method": "r²SCAN", "program": "dft", "energy_above_hull_meV_per_atom": 12, "magnetic_order": "none"}, "notes_on_the_results": {"notes": ["Electrons, whose edge lies at the zone-boundary point k = (0.5, 0.5, 0.5): 0.33 mₑ along a, 6.77 along b and over 91000 along c, with a harmonic mean of 0.95. Their density-of-states mass, with all bands and valleys, is 3.35 mₑ. At the edge's own wavevector, the next band lies 1.69 eV higher. Among the states within 0.1 eV of the edge, that vertical distance falls to about 1.53 eV.", "The valence band comes within 0.02 eV of its top at the zone-boundary point k = (0.5, 0.5, 0.5) too.", "Holes, whose edge lies at the zone-boundary point k = (0.5, 0.5, 0): 0.46 mₑ along b, 1.81 along a and over 100000 along c, with a harmonic mean of 1.10. Their band comes within 0.02 eV of that edge at the zone-boundary point k = (0.5, 0.5, 0.5), where the gap counts as direct. Their density-of-states mass, with all bands and valleys, is 2.51 mₑ. At the edge's own wavevector, the next band lies 2.23 eV lower. Among the states within 0.1 eV of the edge, that vertical distance falls to about 2.12 eV."]}, "run_times": {"this_property": ["r²SCAN single point with band energies, 2 runs (10 atoms, 48 k-points): 8 s (bands at 2 k-points) and 19 s (bands at 65 k-points) on 4 vCPUs (Intel Xeon).", "r²SCAN single point with band energies, 4 runs (10 atoms, 48 k-points): from 6 s (bands at 257 k-points) to 16 s (bands at 215 k-points) on 16 vCPUs, summing to 47 s.", "BoltzTraP2, band interpolation and Boltzmann transport (10 atoms, 2 bands, 505 irreducible k-points): 5 s on 4 vCPUs (AMD EPYC).", "Together these used 15 vCPU-minutes."]}}